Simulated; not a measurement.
{"formula": "Nb2FeB2", "space_group": "P4/mbm", "property": "magnetic moments under pressure", "method": {"name": "r²SCAN, from cells of slightly less and more volume with the shape and atoms relaxed, at 0 K", "program": "dft", "known_error": "In our tests of r²SCAN on three strongly magnetic metals, the net moment's fall with pressure was within 12% of the measured one in two of them, but three times too small in YFe₂, and in 29 crystals whose d ln m/d ln V was 1 or more, another meta-GGA found no magnetic order in half, and typically differed by a factor of two in the rest."}, "notes": ["The remaining notes are on the crystal's structure and ground state.", "r²SCAN puts the magnetic metals Cr, Fe and Co too low in energy beside many of their compounds, so one that has been made can seem unstable, most of all where that element is among its competing phases.", "r²SCAN can give a metal moments that are too large, or that the real one lacks, and can choose the wrong order."], "values": {"log_moment_slope_with_log_volume": 1.32, "hydrostatic_bulk_modulus_GPa": 246}, "structure": {"cell": {"a": 5.914, "c": 3.268}, "sites": [["Nb", "4g", 0.1812, 0.6812, 0], ["Fe", "2b", 0, 0, 0.5], ["B", "4h", 0.3925, 0.8925, 0.5]], "relaxed_in": "r²SCAN", "starting_structure": "a calculated one from the Materials Project"}, "ground_state": {"method": "r²SCAN", "program": "dft", "energy_above_hull_meV_per_atom": 19, "magnetic_order": "antiferromagnetic"}, "notes_on_the_results": {"notes": ["With 2% less and more volume (steps of 0.02 in ln V), and the shape and atoms relaxed, in the same magnetic order, the pressure changes by +5.12 and −4.71 GPa, which is a bulk modulus of 246 GPa. Each 1% of volume changes a by 0.36% and c by 0.28%.", "The integral of the spin density's size, which is 0.55 μB per atom, changes by −2.65% when squeezed and by +2.61% when stretched, so d ln m/d ln V is 1.32."]}, "run_times": {"this_property": ["r²SCAN relaxation in a fixed cell, 5 runs (10 atoms, 720 k-points, spin-polarised): from 30 s (1 step) to 77 s (5 steps) on 16 vCPUs (AMD EPYC), summing to 4.7 min."]}}